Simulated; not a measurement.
{"formula": "ZrRuGa", "space_group": "P-62m", "property": "plasma frequency and Fermi velocity", "method": {"name": "r²SCAN", "program": "The DFT code and BoltzTraP2 26.3.1", "known_error": "In our tests on 28 metals, its plasma frequencies missed the measured ones by 13% in the median and were mostly too high, most of all in the magnets Fe and FeSn, at 1.7 and 2.6 times the measured."}, "notes": ["BoltzTraP2 interpolated the bands from 315 irreducible k-points. The sums over the Fermi surface are at 300 K, without spin–orbit coupling. The plasma frequency is Drude's, unscreened. All electrons are taken to have one mean free path λ, which isn't calculated. Correlations that make electrons heavier are left out."], "values": {"plasma_frequency_eV": 3.44, "rms_fermi_velocity_1e5_m_per_s": 3.24, "resistivity_times_mean_free_path_1e-16_ohm_m2": 14.7, "lowest_plasma_frequency_eV": 3.23, "highest_plasma_frequency_eV": 3.83, "resistivity_times_mean_free_path_along_best_axis_1e-16_ohm_m2": 12.1, "resistivity_times_mean_free_path_along_worst_axis_1e-16_ohm_m2": 16.5}, "structure": {"cell": {"a": 7.281, "c": 3.291}, "sites": [["Zr", "3f", 0.3936, 0, 0], ["Ru", "1a", 0, 0, 0], ["Ru", "2d", "1/3", "2/3", 0.5], ["Ga", "3g", 0.7267, 0, 0.5]], "relaxed_in": "r²SCAN", "starting_structure": "a calculated one from the Open Quantum Materials Database"}, "ground_state": {"method": "r²SCAN", "program": "dft", "energy_above_hull_meV_per_atom": 64, "magnetic_order": "none"}, "notes_on_the_results": {"notes": ["The plasma frequency is 3.23 eV in the ab plane and 3.83 along c, with a root mean square of 3.44. On their own k-mesh, these sums have 0.72 states per eV and atom at the Fermi level.", "The resistivity times λ is 16.5 × 10⁻¹⁶ Ω m² in the ab plane and 12.1 along c, with a harmonic mean of 14.7.", "The remaining notes are on the crystal's structure and ground state.", "The crystal lies 64 meV per atom above another structure of this formula, one built by analogy with a form of HfRuSi, in space group P-62m too but with its atoms arranged differently."]}, "run_times": {"this_property": ["r²SCAN single point with band energies, 2 runs (9 atoms, 432 k-points): 13 s (bands at 64 k-points) and 18 s (bands at 132 k-points) on 4 vCPUs (AMD EPYC).", "r²SCAN single point with band energies, 3 runs (9 atoms, 432 k-points): from 16 s (bands at 320 k-points) to 19 s (bands at 315 k-points) on 16 vCPUs, summing to 53 s.", "BoltzTraP2, band interpolation and Boltzmann transport, 3 runs (9 atoms, 5 bands): from 4 s (64 irreducible k-points) to 4 s (315 irreducible k-points) on 4 vCPUs (AMD EPYC), summing to 12 s.", "Together these used 17 vCPU-minutes."]}}